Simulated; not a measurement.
{"step": "Cu(hfac)(cod)* → Cu(cyclo[CH2CH2CHCHCH2CHCHCH])(hfac)* + H*", "covered_by": "Cu*, 40 in the cell, or 21.9 a nm²", "abbreviations": {"cod": "1,5-cyclooctadiene, C8H12", "hfac": "hexafluoroacetylacetonate, C5HO2F6"}, "face": "θ-CuAl₂(001)", "about": "Part of a network of reactions for the thermal atomic layer deposition of CuAl2 on itself. The slab was cut from the crystal at rev-vdW-DF2's lattice (a = 6.044, c = 4.870 Å), and is 7.1 Å thick, with its lowest 55% of atoms held and Al outermost. In rev-vdW-DF2 it had the lowest surface energy of 29 endings of 9 low-index faces that aren't polar, each in its smallest cell, at chemical potentials midway between those of the film's equilibria with its two neighbouring solids. In rev-vdW-DF2's tests of this slab with Cl, CO and an adatom, a finer k-mesh than the energies' moved an energy of adsorption by up to 0.07 eV (5.8%), a wider cell (where the site was the same) by 0.02 eV (1.8%), and more held layers by 0.10 eV (8.0%), where the percentages are of those energies' mean size. The film is taken to be this form of the crystal, though it may grow in another, or be amorphous.", "method": "Plane-wave PAW DFT in our DFT code. rev-vdW-DF2 made the structures and vibrations, from starts that learned potentials proposed, and r²SCAN+rVV10, optB88-vdW and RPBE are single points on those structures. optB88-vdW is close kin to rev-vdW-DF2, so their agreement shows little. RPBE has no dispersion, so it binds large fragments too weakly, to the slab and to each other. A star marks what is adsorbed. Energies are electronic, with no zero-point energy unless they say so. PET-MAD ran with D3 dispersion. The slab is Al80Cu30, with its lowest 60 atoms held, in a cell of 1.83 nm² by 27.5 Å, with a dipole correction. Its k-mesh is 2×2 shifted for structures and 3×3 for energies, which are extrapolated from a Gaussian smearing of 0.2 eV. Each energy had a search for lower electronic states. rev-vdW-DF2's also tested for a magnet, and the other methods have spin only where it found one. In a bond or a structure the slab's atoms are marked (s) and the layer's (l), and z is from the slab's highest atom under the layer alone. Atoms count as bonded within 1.22 times the sum of their covalent radii plus 0.1 Å, and hollows of different stacking aren't told apart. Wavenumbers are with the slab held still, so by the reduced mass the stretch of a bond to one of its atoms is too low, by up to about half where that atom is much the lighter. The layer is held still too, so the stretch of a heavy atom's bond to one of its light atoms can be several times too low. The layer serves as the surface. Its atoms stay near their places in the lowest arrangement found in which all touch the slab, and none of the slab's moves by over about 1.8 Å. Each energy is taken against that layer alone. Whatever the equation names is added to the whole layer. Whether such a layer would form, or last at a process's temperature, isn't tested here. Each reactant and product is at its lowest found, in a cell of its own with the whole layer. But Cu(hfac)(cod)* was sought by landing the free molecule, so a lower form may lie behind a barrier. A path may pass through such a form, and the values still count from the given one.", "the_layer_alone_in_rev-vdW-DF2": {"copies_by_their_bonds": {"Cu to 1 Al": 15, "Cu to 4 Al": 12, "Cu to 6 Al and 2 Cu": 3, "Cu to 2 Al": 3, "Cu to 3 Al and 1 Cu": 2, "Cu to 3 Al": 2, "Cu to 7 Al and 2 Cu": 1, "Cu to 6 Al and 1 Cu": 1, "Cu to 6 Al": 1}, "contacts_of_bonding_length_between_copies": {"Cu–Cu": 100}, "it_rebuilds_the_face": "It moves atoms of the slab by up to about 1.6 Å."}, "search": "The learned potential PET-MAD began 18 scans and 40 guesses with the bonds half made, and refined the lowest. Another search began from a low pose of Cu(hfac)(cod)* that DFT had relaxed, and DFT also tried pulling that apart. DFT tried only the lowest few paths, and a lower one may exist. Moves between sites are taken to be faster than the step.", "known_errors": ["Against 15 barriers of small molecules on Ru, Rh, Ir and NiAl, derived from measurements (three are those of functionals that match molecular beams, one of them RPBE), the mean absolute error was 0.41 eV (46% of the mean size) in rev-vdW-DF2, 0.50 (55%) in r²SCAN+rVV10, 0.35 (39%) in optB88-vdW and 0.16 (18%) in RPBE. On average rev-vdW-DF2 put the 7 from the gas 0.56 eV (77%) too low, the 5 splittings on the surface 0.29 eV (31%) too low and the 3 recombinations 0.28 eV (22%) too high. In rev-vdW-DF2, 29 differences between them of over 0.2 eV (0.87 on average) were 58% off, and 86% had the right sign. So rev-vdW-DF2 missed our pass mark (0.2 eV and 25%, with differences under 50% off and 85% right in sign). RPBE met it. Trends between faces are barely tested. No measured case had a halogen, a precursor or a large ligand, or was on Mo or a silicide.", "In all 26 whole reactions that were checked against tabulated enthalpies (of metal halides, carbonyls and RuO₄), all four methods put the way from the gaseous precursor to the film too far uphill, by a mean 1.6 to 1.9 eV a molecule (47% to 57% of the mean size). Their spread doesn't show this error, and how it's shared among the steps is unknown.", "That check is of clean faces. Among spectators only two values were checked, water's binding among O on Ru and CO's barrier to burning among O on Rh (with 0.44 of a layer, against the measured 0.5), and the mean absolute error was 0.18 eV (20% of the mean size) in rev-vdW-DF2, 0.33 (37%) in r²SCAN+rVV10, 0.18 (21%) in optB88-vdW and 0.27 (30%) in RPBE. These are too few for a pass.", "A lower arrangement may exist. A fragment that is no step's reactant has seldom had such a start.", "Of 161 random states and tops on covered faces, a search twice as long from another seed found one lower by over 0.1 eV for 29 (18%), by 1.12 eV at most, and only a higher one for 25. It found one for 1 of the 2 that had none.", "In 14 random cases with no spin in the narrower cells, VASP's r²SCAN+rVV10 gave the saddles' heights over their two ends within 0.008 eV of this program's on average (1.0% of their mean size), and 0.04 eV at worst."], "outcome": "The top is a saddle that was converged on DFT's forces, with a negative curvature along its mode. DFT relaxations from its two sides gave the structures before and after it. Those could stop at 0.05 eV/Å, so either may be a shelf and no true minimum.", "top_above_the_reactants_eV": {"covered": {"r²SCAN+rVV10": 0.81, "optB88-vdW": 1.22, "RPBE": 0.98}}, "top_above_the_free_molecule_eV": {"covered": {"r²SCAN+rVV10": -1.93, "optB88-vdW": -1.14, "RPBE": 1.2, "signs": "differ, but only by RPBE's"}, "clean": {"r²SCAN+rVV10": -1.77, "optB88-vdW": -2.22, "RPBE": 0.27}}, "rise_of_the_top_from_the_clean_face_eV": {"r²SCAN+rVV10": -0.16, "optB88-vdW": 1.08, "RPBE": 0.93, "signs": "differ"}, "rates": {"about": "By transition-state theory, at kT/h over the highest in free energy of the top and the two sides, with no tunnelling, diffusion or count of equivalent paths. Where two fragments meet, a constant is per site, and is to be multiplied by both coverages. The adsorbate's atoms vibrate harmonically on a rigid slab, with imaginary modes and those under 50 cm⁻¹ raised to that, which understates the entropy of what is loosely bound. They leave out the layer's own vibrations and the entropy of its arrangements. The products apart have no energy here, so no rise to them is counted.", "°C": [200, 300, 400], "forward": {"rev-vdW-DF2_zero_point_change_to_the_top_eV": -0.18, "rev-vdW-DF2_prefactor_over_the_top_at_300_°C_per_s": "2.1e+12", "log10_rate_constant_per_s": {"rev-vdW-DF2": [2.9, 4.6, 5.8], "r²SCAN+rVV10": [5.5, 6.7, 7.6], "optB88-vdW": [1.2, 3.2, 4.6], "RPBE": [3.7, 5.2, 6.3], "range": [4.3, 3.5, 3.0], "range_without_RPBE": [4.3, 3.5, 3.0]}}, "from_the_gas": {"about": "Of an ideal gas that is trapped at every collision, and then either leaves or takes this step, on 15 sites a nm².", "collisions_per_site_and_s_at_10_Pa": [4100.0, 3800.0, 3500.0], "log10_chance_per_collision": {"rev-vdW-DF2": [0.0, 0.0, 0.0], "r²SCAN+rVV10": [0.0, 0.0, 0.0], "optB88-vdW": [0.0, 0.0, 0.0], "RPBE": [-16.9, -14.8, -13.3], "range": [16.9, 14.8, 13.3], "range_without_RPBE": [0.0, 0.0, 0.0]}}}, "in_rev-vdW-DF2": {"apart": {"Cu(hfac)(cod)*": "Cu to 4 Cu; O to 1 Cu; C to 1 Cu"}, "along_the_path": {"before": {"eV_against_the_top_on_the_structures_mesh": -0.76, "parting_C9–H11_Å": 1.11, "bonded": "Cu to 4 Cu; C to 1 Cu (×2); O to 1 Cu (×2)"}, "top": {"eV_against_the_top_on_the_structures_mesh": 0.0, "parting_C9–H11_Å": 1.66, "bonded": "Cu to 4 Cu; C to 1 Cu (×3); H to 1 Cu; O to 1 Cu (×2)"}, "after": {"eV_against_the_top_on_the_structures_mesh": -0.3, "parting_C9–H11_Å": 2.48, "bonded": "Cu to 4 Cu; C to 1 Cu (×3); H to 3 Cu; O to 1 Cu (×2)"}}, "at_the_top": {"bonds_to_the_slab_Å": {"Cu1–Cu(l)": [2.47, 2.49, 2.54, 2.61], "C2–Cu(l)": [2.19], "C4–Cu(l)": [2.17], "C9–Cu(l)": [2.2], "H11–Cu(l)": [1.6], "O22–Cu(l)": [2.13], "O27–Cu(l)": [2.02]}, "own_bonds_Å": {"C2–C4": 1.38, "C4–C6": 1.51, "C6–C9": 1.53, "Cu1–C12": 2.18, "C9–C12": 1.47, "Cu1–C14": 2.15, "C12–C14": 1.4, "C14–C16": 1.51, "C2–C19": 1.51, "C16–C19": 1.54, "Cu1–O22": 2.01, "O22–C23": 1.28, "C23–C24": 1.39, "C24–C26": 1.42, "C26–O27": 1.25, "C26–C28": 1.55, "C28–F29": 1.36, "C28–F30": 1.36, "C28–F31": 1.34, "C23–C32": 1.54, "C32–F33": 1.36, "C32–F34": 1.35, "C32–F35": 1.36}, "bader_charge_e": -0.75, "bader_charges_e": {"Cu1": 0.39, "C2": -0.1, "C4": -0.1, "C6": 0.05, "C9": -0.12, "C12": -0.11, "C14": -0.12, "C16": 0.05, "C19": 0.03, "O22": -1.16, "C23": 0.78, "C24": -0.03, "C26": 0.88, "O27": -1.11, "C28": 1.72, "F29": -0.62, "F30": -0.64, "F31": -0.64, "C32": 1.72, "F33": -0.64, "F34": -0.63, "F35": -0.62}, "work_function_eV": {"the_layer_alone": 4.74, "with_it": 4.26}, "wavenumbers_cm-1": "820i 5 25 35 37 39 48 53 65 69 83 94 99 116 121 140 153 164 188 190 191 213 235 243 254 266 291 301 307 309 337 339 383 408 433 475 484 501 542 550 562 577 629 666 684 693 706 711 727 743 755 774 804 804 835 899 908 912 931 962 973 1012 1020 1026 1040 1044 1052 1113 1115 1123 1141 1149 1190 1201 1225 1231 1241 1252 1298 1304 1326 1343 1379 1388 1396 1405 1424 1425 1484 1493 1510 1539 1553 2847 2891 2897 2949 2968 2970 2984 3019 3021 3038 3055 3127"}}, "notes": ["The two faces' tops are bound in unlike ways, so their difference includes a change of path.", "In RPBE the reactant lies above the free molecule at this structure, so barriers and rates from that state mean little there."], "doubts": ["Some of these results are doubtful; see the notes after them."], "notes_on_the_results": {"doubts": ["Cu(hfac)(cod)* moves distant atoms of the slab or the layer by up to 0.94 Å, so its energy may include a change of the face itself.", "In rev-vdW-DF2 1 of 5 starts of Cu(hfac)(cod)* didn't stay as they were. The lowest of those moved an atom of the surface by 1.9 Å, 0.06 eV above the given state.", "On PET-MAD 15 of 112 starts of Cu(hfac)(cod)* broke up, so it may split as it lands. Its state is only the lowest that stayed whole.", "In rev-vdW-DF2 4 of 5 starts of Cu(hfac)(cod)* on the clean face didn't stay as they were. The lowest of those became Cu(cod)* + hfac*, 0.62 eV below the given state, which may be short-lived.", "On PET-MAD 19 of 112 starts of Cu(hfac)(cod)* on the clean face broke up, so it may split as it lands. Its state is only the lowest that stayed whole.", "The layer itself may not last. In rev-vdW-DF2 a structure of it in which one of the slab's atoms left its site lay 0.98 eV lower, and was set aside."]}, "run_times": ["a search for a fragment's layers with the learned potential PET-MAD (153 atoms): 6,309 s on 16 vCPUs (AMD EPYC).", "anneals by molecular dynamics, and relaxations with a learned potential, and not DFT (150 atoms): 49 s on one shared H100.", "relaxations with a learned potential, and not DFT (150 atoms): 2 s on one shared H100.", "rev-vdW-DF2 relaxation of a slab in our DFT code, 4 runs (150 atoms): 393 to 1,062 s each on 16 vCPUs (AMD EPYC, Intel Xeon).", "a run of our DFT code that needed more memory, 3 runs (150 to 185 atoms): 362 to 640 s each on 16 vCPUs (AMD EPYC, Intel Xeon).", "rev-vdW-DF2 single point on a slab in our DFT code, with a search for lower electronic states, 3 runs (150 to 185 atoms): 283 to 579 s each on 32 vCPUs (AMD EPYC, Intel Xeon).", "a search for a fragment's poses with the learned potential PET-MAD (185 atoms): 3,060 s on 16 vCPUs (AMD EPYC).", "a search for a step's saddles with the learned potential PET-MAD, 2 runs (185 atoms): 2,496 to 4,115 s each on 16 vCPUs (AMD EPYC, Intel Xeon).", "rev-vdW-DF2 search for a saddle and its ends in our DFT code, with the learned potential PET-MAD choosing the steps, 3 runs (185 atoms): 2,441 to 4,367 s each on 16 vCPUs (AMD EPYC, Intel Xeon).", "r²SCAN+rVV10 single point on a slab in our DFT code, with a search for lower electronic states, 2 runs (150 to 185 atoms): 415 to 452 s each on 16 vCPUs (AMD EPYC, Intel Xeon).", "optB88-vdW single point on a slab in our DFT code, with a search for lower electronic states, 2 runs (150 to 185 atoms): 139 to 213 s each on 16 vCPUs (AMD EPYC, Intel Xeon).", "RPBE single point on a slab in our DFT code, with a search for lower electronic states, 2 runs (150 to 185 atoms): 112 to 127 s each on 16 vCPUs (AMD EPYC, Intel Xeon).", "rev-vdW-DF2 single point on a slab in our DFT code, with a search for lower electronic states (150 atoms): 130 s on 16 vCPUs (Intel Xeon).", "rev-vdW-DF2 force constants of an adsorbate by finite differences in our DFT code, 6 runs (185 atoms): 1,718 to 4,681 s each on 16 vCPUs (AMD EPYC, Intel Xeon)."]}